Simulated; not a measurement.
{"formula": "Co3Ga2Ge", "space_group": "Cmmm", "property": "dilute substitutional solute", "of": {"solute": "Rh"}, "method": {"name": "r²SCAN supercell, relaxed in a fixed cell and corrected for its strain", "program": "dft", "known_error": "In pure non-magnetic metals, plain r²SCAN missed 22 measured heats of solution by 0.13 eV on average and up to 0.5, 32 changes of volume by 0.6 Å³ and up to 3.8, with transition metals' the worst, and 18 bindings with a vacancy by 0.07 eV and up to 0.2, and all three heats at saturation were 0.3 to 0.7 eV too high; no compound was checked; no magnet was checked in this functional."}, "notes": ["One atom of Rh took the place of one of Co or Ge or Ga in a ferromagnetic supercell of 72 atoms that repeats every 10.3 Å, and the atoms were relaxed in the fixed cell. Each of four unlike sites was calculated.", "An element's sites are numbered in the order in which the structure lists them.", "The remaining notes are on the crystal's structure and ground state.", "r²SCAN puts the magnetic metals Cr, Fe and Co too low in energy beside many of their compounds, so one that has been made can seem unstable, most of all where that element is among its competing phases.", "r²SCAN can give a metal moments that are too large, or that the real one lacks, and can choose the wrong order."], "structure": {"cell": {"a": 4.045, "b": 12.151, "c": 2.857}, "sites": [["Co", "2a", 0, 0, 0], ["Co", "4i", 0, 0.3396, 0], ["Ga", "4j", 0, 0.1706, 0.5], ["Ge", "2c", 0.5, 0, 0.5]], "relaxed_in": "r²SCAN", "starting_structure": "a calculated one from the Alexandria database"}, "values": {"replaces": "Co", "site": ["Co", "2a", 0, 0, 0], "heat_of_solution_from_its_element_eV": -0.96, "chemical_potential_of_the_replaced_atom_for_that_heat_from_its_element_eV": -0.14, "heat_of_solution_at_saturation_eV": 0.27, "change_of_volume_Å3_per_solute_atom": 5.1}, "ground_state": {"method": "r²SCAN", "program": "dft", "energy_above_hull_meV_per_atom": 56, "magnetic_order": "ferromagnetic"}, "notes_on_the_results": {"notes": ["Its heat of solution on Co1 is −0.96 eV, counted from fcc Rh (space group Fm-3m), so dissolving it gives off heat. By these energies the host lies above a mixture of other phases, and so can't grow in equilibrium. The conditions that those would set stand in for its growth, and of them the one that favours the solute most is taken, with a chemical potential, counted from the element at 0 K, of −0.14 eV for Co, in equilibrium with solid CoGa from the Materials Project and solid CoGa₂ (structure by analogy). The heat would be −0.92 eV on Co2, −0.15 eV on Ge and 0.13 eV on Ga, in the growth that favours each. So those differences needn't be site preferences. The Rh prefers the site of Co1 to that of Ge by 0.95 eV where the host is grown poorest in Co, and the site of Co1 to that of Ge by 0.66 eV where it is poorest in Ge or Ga. At saturation the heat on Co1 is 0.27 eV, with chemical potentials, counted from the elements at 0 K, of −1.08 eV for Rh and 0.00 eV for Co, in equilibrium with solid CoGa from the Materials Project and solid RhGa from the Materials Project. The higher the heat at saturation, the less dissolves. The host lies 56 meV per atom above its competing phases of other formulas, and is taken as level with them for the chemical potentials, which is a convention: setting them by the host and some of those phases could move a heat by many times that much.", "With the Rh on Co1, relaxing moves the nearest atoms: 4 Ge by 0.07 Å outwards; 4 Ga by 0.05 Å outwards; 6 Co by under 0.01 Å. The Rh stays on the site, and as nearest neighbours has 4 Ge at 2.55 Å, 4 Ga at 2.57 Å and 6 Co at 2.81 to 2.85 Å. By the cell's stress and the host's bulk modulus, each atom of Rh would swell the crystal by 5.1 Å³, or 44% of a mean atom's volume. For the fixed cell's strain, 0.01 eV has been taken off its energy there. The Rh has next to no moment. It changes the crystal's net moment by −0.27 μB.", "On Co2 the Rh would change the volume by +5.1 Å³, has next to no moment, and has 2 Ge at 2.50 Å, 6 Ga at 2.54 Å and 6 Co at 2.83 to 2.94 Å. On Ge it would change the volume by +2.0 Å³, has a moment of 0.37 μB along the host's, and has 8 Co at 2.54 to 2.58 Å, 2 Ge at 2.77 Å and 4 Ga at 2.79 Å. On Ga it would change the volume by +2.5 Å³, has a moment of 0.36 μB along the host's, and has 8 Co at 2.57 Å, 4 Ga at 2.71 to 2.80 Å and 2 Ge at 2.84 Å.", "No site between the atoms was calculated. Each cell was relaxed again after the Rh had been pushed 0.3 Å off its place, so that no symmetry could hold it. That gained no more than 0.02 eV. A lower form may still have been missed. Zero-point motion and the entropy of vibrations are left out."]}, "run_times": {"this_property": ["Choice of a supercell: 3 s on 16 vCPUs (Intel Xeon).", "r²SCAN single point, 15 runs (spin-polarised): from 13 s (6 atoms, 2,304 k-points) to 7.6 min (72 atoms, 192 k-points) on 16 vCPUs, summing to 37 min.", "r²SCAN relaxation in a fixed cell, 12 runs (72 atoms, 3×3×3 k-mesh, spin-polarised): from 68 s (4 steps) to 6.4 min (5 steps) on 16 vCPUs, summing to 40 min.", "Together these used 21 vCPU-hours.", "Its runs, timed or not, include those on the perfect crystal, but not any shared ones behind its elements' energies and its competing phases."]}}